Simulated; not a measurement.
{"formula": "MnGeSe3", "space_group": "P2_1/m", "property": "magnetic moments under pressure", "method": {"name": "r²SCAN+rVV10, from cells of slightly less and more volume with the shape and atoms relaxed, at 0 K", "program": "dft", "known_error": "In our tests of r²SCAN on three strongly magnetic metals, the net moment's fall with pressure was within 12% of the measured one in two of them, but three times too small in YFe₂, and in 29 crystals whose d ln m/d ln V was 1 or more, another meta-GGA found no magnetic order in half, and typically differed by a factor of two in the rest."}, "notes": ["Its molecules, chains or layers are only weakly bound to one another, so the modulus, and any slope per GPa, is rough.", "The remaining notes are on the crystal's structure and ground state.", "Without a U, r²SCAN+rVV10 can turn an insulating sulfide or selenide with moments into a metal, as r²SCAN did GaV₄S₈ in our tests, though most such metals had no gap in HSE06 either.", "r²SCAN+rVV10 can give a metal moments that are too large, or that the real one lacks, and can choose the wrong order."], "values": {"log_moment_slope_with_log_volume": 0.36, "hydrostatic_bulk_modulus_GPa": 34.0}, "structure": {"cell": {"a": 6.471, "b": 3.654, "c": 9.207, "beta": 89.86}, "sites": [["Mn", "2e", 0.0768, 0.25, 0.3262], ["Ge", "2e", 0.425, 0.25, 0.6979], ["Se", "2e", 0.0823, 0.25, 0.825], ["Se", "2e", 0.3978, 0.25, 0.1648], ["Se", "2e", 0.7719, 0.25, 0.5097]], "relaxed_in": "r²SCAN+rVV10", "starting_structure": "a calculated one from the Alexandria database"}, "ground_state": {"method": "r²SCAN+rVV10", "program": "dft", "energy_above_hull_meV_per_atom": 63, "magnetic_order": "ferromagnetic"}, "notes_on_the_results": {"notes": ["With 2% less and more volume (steps of 0.02 in ln V), and the shape and atoms relaxed, in the same magnetic order, the pressure changes by +0.75 and −0.61 GPa, which is a bulk modulus of 34.0 GPa. Each 1% of volume changes a by 0.17%, b by 0.16% and c by 0.67%, and the angles too.", "The integral of the spin density's size, which is 0.90 μB per atom, changes by −0.74% when squeezed and by +0.71% when stretched, so d ln m/d ln V is 0.36. The net moment changes by +0.023 and −0.019 μB per formula unit."]}, "run_times": {"this_property": ["r²SCAN+rVV10 relaxation in a fixed cell, 7 runs (10 atoms, 400 k-points, spin-polarised): from 29 s (1 step) to 81 s (5 steps) on 16 vCPUs (AMD EPYC), summing to 7.4 min."]}}